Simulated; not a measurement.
{"formula": "BaCl2·2H2O", "space_group": "P2_1/c", "property": "electric field gradients and quadrupole couplings", "method": {"name": "r²SCAN", "program": "dft", "known_error": "In our tests on 74 crystals, 83 quadrupole couplings of various elements lay typically 10% from the measured ones, and within 25% four times in five, though small ones can be far off."}, "notes": ["The gradients are for atoms at rest. Vzz is the tensor's principal value of largest size. A coupling is the size of eQVzz/h, for the isotope's tabulated quadrupole moment Q (Stone, IAEA, INDC(NDS)-0833, 2021). A site's number counts its element's sites in the structure's order.", "Our tests had no ²H. Where water or a CH₃, NH₃ or NH₄ group turns, a measured coupling is an average, and can be far smaller.", "The remaining notes are on the crystal's structure and ground state.", "The gap in r²SCAN is typically 20 to 30% too narrow, by our tests."], "caution": "Some of these results are doubtful; see the notes after them.", "structure": {"cell": {"a": 6.718, "b": 10.926, "c": 9.68, "beta": 132.79}, "sites": [["Ba", "4e", 0.104, 0.2144, 0.1472], ["O", "4e", 0.3059, 0.1486, 0.5103], ["O", "4e", 0.4409, 0.6411, 0.5616], ["H", "4e", 0.2394, 0.0656, 0.4923], ["H", "4e", 0.4366, 0.6252, 0.4599], ["H", "4e", 0.4823, 0.562, 0.6237], ["H", "4e", 0.5034, 0.1378, 0.6024], ["Cl", "4e", 0.0743, 0.5812, 0.7099], ["Cl", "4e", 0.3392, 0.6036, 0.2001]], "relaxed_in": "r²SCAN", "starting_structure": "a measured one from the Crystallography Open Database"}, "values": {"sites": {"Ba": {"Vzz_1e21_V_per_m2": -5.52, "asymmetry": 1.0, "isotope": "137Ba", "quadrupole_coupling_size_MHz": 31.5, "highest_NQR_line_MHz": 18.2}, "O1": {"Vzz_1e21_V_per_m2": -13.4, "asymmetry": 0.83, "isotope": "17O", "quadrupole_coupling_size_MHz": 8.32, "highest_NQR_line_MHz": 2.26}, "O2": {"Vzz_1e21_V_per_m2": -13.3, "asymmetry": 0.86, "isotope": "17O", "quadrupole_coupling_size_MHz": 8.25, "highest_NQR_line_MHz": 2.24}, "H1": {"Vzz_1e21_V_per_m2": 3.91, "asymmetry": 0.1, "isotope": "2H", "quadrupole_coupling_size_MHz": 0.27, "highest_NQR_line_MHz": 0.21}, "H2": {"Vzz_1e21_V_per_m2": 3.52, "asymmetry": 0.12, "isotope": "2H", "quadrupole_coupling_size_MHz": 0.243, "highest_NQR_line_MHz": 0.19}, "H3": {"Vzz_1e21_V_per_m2": 3.64, "asymmetry": 0.12, "isotope": "2H", "quadrupole_coupling_size_MHz": 0.251, "highest_NQR_line_MHz": 0.196}, "H4": {"Vzz_1e21_V_per_m2": 3.52, "asymmetry": 0.11, "isotope": "2H", "quadrupole_coupling_size_MHz": 0.243, "highest_NQR_line_MHz": 0.189}, "Cl1": {"Vzz_1e21_V_per_m2": 1.2, "asymmetry": 0.49, "Vzz_axis": "at 64° to the line to its nearest atom, an H", "isotope": "35Cl", "quadrupole_coupling_size_MHz": 2.36, "highest_NQR_line_MHz": 1.23}, "Cl2": {"Vzz_1e21_V_per_m2": 2.34, "asymmetry": 0.34, "Vzz_axis": "at 38° to the line to its nearest atom, an H", "isotope": "35Cl", "quadrupole_coupling_size_MHz": 4.63, "highest_NQR_line_MHz": 2.36}}}, "ground_state": {"method": "r²SCAN", "program": "dft", "energy_above_hull_meV_per_atom": 0, "magnetic_order": "none"}, "notes_on_the_results": {"notes": ["By Löwdin's projections, Cl1's p orbital along the axis of Vzz holds 1.84 electrons, and the two across it 1.86 each on average; Cl2's p orbital along the axis of Vzz holds 1.83 electrons, and the two across it 1.87 each on average. These counts move charge from anions to cations, so they compare only between sites with like neighbours, and to about 0.03 electron. In our tests an imbalance of under 0.2 electron followed the gradient poorly.", "Where the asymmetry is near 1, Vzz's sign and axis say little."]}, "run_times": {"this_property": ["r²SCAN single point with electric field gradients (36 atoms, 72 k-points): 11 s on 16 vCPUs (AMD EPYC).", "r²SCAN single point (36 atoms, 72 k-points): 18 s on 16 vCPUs (AMD EPYC).", "Together these used 7.7 vCPU-minutes."]}}